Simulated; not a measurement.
{"formula": "SrLa4Pt4", "space_group": "I4/m", "property": "optical response and colour of a metal", "method": {"name": "r²SCAN", "program": "dft", "known_error": "In our tests on 21 metals, its reflectance near 633 nm missed the measured one by 4 percentage points in the median, but by 19 to 28 in copper, TiN and AuAl₂, and in an earlier test by 38 in VN."}, "notes": ["The spectrum is that of independent particles, without local fields or spin–orbit coupling. The free electrons' damping isn't calculated, but taken as 0.1 eV. The transitions between bands are smeared by 0.1 eV, and their lifetimes, which would smooth peaks and dips, are left out.", "A reflectance is a flat surface's at normal incidence, and the colour is that of its mirror reflection in daylight. They and ε are means over polarisations. The film is free-standing and has that mean ε, and the sunlight is AM1.5G. The sphere is far smaller than the wavelength, and a value for a range is a mean over photon energy. The dip is the lowest clear local minimum from 390 to 750 nm, and its place is only rough.", "r²SCAN misplaces the f levels of La, so the transitions from or to them are unreliable.", "The lowest plasmon is taken as the first energy at which ε₁ rises through zero with an ε₂ under 2, or under 5 if that zero is sharp. The strongest peak of energy loss can lie far higher. Over 8 eV ε₁ often grazes zero, so the plasmon can be many eV wide, and another zero could have counted. Its energy hasn't been tested against measurement."], "values": {"unscreened_plasma_energy_of_free_electrons_eV": 3.11, "least_unscreened_plasma_energy_over_polarisations_eV": 2.59, "polarisation_of_plasmon_and_onset": "along c", "lowest_plasmon_eV": 11.1, "interband_onset_eV": null, "reflectance_percent": {"450 nm": 21, "550 nm": 52, "633 nm": 65, "650 nm": 66}, "permittivity_at_633_nm": {"ε1": -8.8, "ε2": 11}, "dip_in_reflectance": {"wavelength_nm": 460, "reflectance_percent": 20}, "interband_ε2": {"0.5 eV": 51, "0.75 eV": 30, "1 eV": 24, "1.25 eV": 28, "1.5 eV": 28, "2 eV": 9.5, "3 eV": 6.0, "5 eV": 5.1}, "plasmonic_quality_−ε1/ε2_at_633_nm": 0.83, "colour_CIELAB": {"L*": 77, "a*": 3, "b*": 37, "C*": 37}, "sunlight_absorbed_by_an_opaque_piece_percent": 45, "daylight_through_a_10_nm_film_percent": 51, "width_of_hyperbolic_range_eV": 0.0, "absorption_of_a_small_sphere_in_water_um2_per_um3": {"400 to 700 nm": 26, "700 to 1350 nm": 5.3}, "mean_interband_ε2_from_800_to_2500_nm": 30}, "structure": {"cell": {"a": 9.663, "c": 5.933}, "sites": [["Sr", "2a", 0, 0, 0], ["La", "8h", 0.1793, 0.3896, 0], ["Pt", "8h", 0.111, 0.6927, 0]], "relaxed_in": "r²SCAN", "starting_structure": "a calculated one from the Alexandria database"}, "ground_state": {"method": "r²SCAN", "program": "dft", "energy_above_hull_meV_per_atom": 31, "magnetic_order": "none"}, "notes_on_the_results": {"notes": ["The free electrons' plasma energy is 3.11 eV (2.6 across c and 4.0 along c). The plasmon is given for light polarised along c, where the crystal conducts best. That polarisation's ε₁ first rises through zero at 0.84 eV, but with an ε₂ of 18 that is too damped to count as a plasmon. The lowest zero that is sharp, or has little loss, is the plasmon at 11.10 eV. By axis, the lowest plasmons are: 2.54 eV across c and none under 8 eV (a zero at 0.84 eV is too damped) along c.", "Up to 8 eV, the mean ε₂ of the transitions between bands has a local peak of 13 at 3.9 eV. For light polarised along c, the ε₂ of the transitions between bands is already over 1 at 0.3 eV, the lowest energy that is looked at, so no onset is given. A clear window, in which it stays under 1 just above the plasmon, is looked for only where the plasmon lies under 5 eV.", "At 633 nm, depending on the polarisation, it reflects 64% across c and 67% along c, a contrast of 3 points.", "Between 0.5 and 5 eV, a small sphere of it in water absorbs with its most prominent peak at 2.38 eV, where its cross-section for each volume is 49 μm² per μm³ and ε is −2.3 + 4.3i for the polarisation that absorbs most. By 5 eV that cross-section has risen further, to 105. The sphere's plasmon needs ε₁ near −3.5 and a small ε₂.", "From 0.85 eV to 1.48 eV, ε₁ is negative for one polarisation and positive for another, and that is the widest of several such stretches. But to count as hyperbolic it has to be larger in size than ε₂ in both, and no such range is 0.05 eV wide. Within that stretch it comes nearest at 1.41 eV, where ε is −5.6 + 27i across c and 7.1 + 36i along c."]}, "run_times": {"this_property": ["r²SCAN single point with independent-particle optics (9 atoms, 256 k-points, 148 empty bands): 34 min on 4 vCPUs (AMD EPYC)."]}}